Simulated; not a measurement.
{"formula": "Tb5Tl3", "space_group": "I4/mcm", "property": "magnetic moments under pressure", "method": {"name": "r²SCAN, from cells of slightly less and more volume with the shape and atoms relaxed, at 0 K", "program": "our DFT code", "known_error": "In our tests of r²SCAN on three strongly magnetic metals, the net moment's fall with pressure was within 12% of the measured one in two of them, but three times too small in YFe₂, and in 29 crystals whose d ln m/d ln V was 1 or more, another meta-GGA found no magnetic order in half, and typically differed by a factor of two in the rest; none of those tests used our PAW files with 4f in the core."}, "notes": ["The values leave out spin–orbit coupling.", "The remaining notes are on the crystal's structure and ground state.", "Tb is calculated as trivalent, with its 4f electrons held in the core, so their moment and levels are left out. Its PAW file is pslibrary's, regenerated with an added f projector that was set by agreement with VASP.", "The ground state's values with spin–orbit coupling are our DFT code's without it, plus the changes that VASP finds in r²SCAN, since our DFT code can't add it with our PAW files that hold 4f electrons in the core."], "caution": "Some of these results are doubtful; see the notes after them.", "values": {"log_moment_slope_with_log_volume": null, "hydrostatic_bulk_modulus_GPa": 53.4}, "structure": {"cell": {"a": 12.106, "c": 6.231}, "sites": [["Tb", "4b", 0, 0.5, 0.25], ["Tb", "16k", 0.0836, 0.2167, 0], ["Tl", "4a", 0, 0, 0.25], ["Tl", "8h", 0.1597, 0.6597, 0]], "relaxed_in": "r²SCAN", "starting_structure": "a calculated one from the Materials Project"}, "ground_state": {"method": "r²SCAN", "program": "our DFT code", "energy_above_hull_meV_per_atom": 5, "magnetic_order_without_4f_moments": "ferromagnetic"}, "notes_on_the_results": {"notes": ["With 2% less and more volume (steps of 0.02 in ln V), and the shape and atoms relaxed, in the same magnetic order, the pressure changes by +1.10 and −1.04 GPa, which is a bulk modulus of 53.4 GPa. Each 1% of volume changes a by 0.20% and c by 0.60%.", "Its elastic constants didn't settle whether the structure is mechanically stable, and these results are for it with its symmetry kept.", "The remaining notes are on the crystal's structure and ground state.", "DFT often gives a metal weak moments, outside its 4f shells, that the real one lacks, so this one's may not be real. In the real crystal, ordered 4f spins can induce such weak moments, and set their order.", "Its lanthanide's own metal may have a lower magnetic order or stacking than we have counted, which could raise the energy above the hull slightly."]}, "run_times": {"this_property": ["Our DFT code, r²SCAN relaxation in a fixed cell, 7 runs (16 atoms, 192 k-points, spin-polarised): from 48 s (2 steps) to 89 s (3 steps) on 16 vCPUs (AMD EPYC), summing to 7.6 min."]}}